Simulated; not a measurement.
{"formula": "Ba3Ga3Si2", "space_group": "Cmcm", "property": "Bader charges", "method": {"name": "r²SCAN, with Bader's analysis of the density", "program": "our DFT code", "known_error": "In our tests on over 100 crystals, our DFT code's and VASP's mean charges of an element differed by 0.01 e in the median, and by about 0.3 e at most, in perchlorates, where our DFT code's match a calculation with all the electrons."}, "notes": ["Sites are numbered by element in the order of the structure's list, and are given only where an element's atoms differ by 0.05 e or more.", "A Bader charge is not an oxidation state: in a salt it's usually smaller, and in an alloy it also counts how the atoms share the space.", "Our own script averages the atoms' charges, and gives any maximum of the density on a bond between two like atoms of a non-metal or metalloid to those atoms.", "Electrons between the atoms, as in an electride, count as an atom's unless the density has a maximum there."], "structure": {"cell": {"a": 4.283, "b": 12.789, "c": 16.727}, "sites": [["Ba", "4c", 0, 0.0152, 0.25], ["Ba", "8f", 0, 0.332, 0.0946], ["Ga", "4c", 0, 0.7337, 0.25], ["Ga", "8f", 0, 0.0657, 0.0529], ["Si", "8f", 0, 0.377, 0.618]], "relaxed_in": "r²SCAN", "starting_structure": "a calculated one from the Alexandria database"}, "values": {"mean_charges_e": {"Ba": 1.16, "Ga": -0.5, "Si": -1.0}, "charges_of_unlike_sites_e": {"Ba1": 1.12, "Ba2": 1.19, "Ga1": -0.69, "Ga2": -0.4}, "mean_basin_volumes_Å3": {"Ba": 29.6, "Ga": 27.4, "Si": 29.1}}, "ground_state": {"method": "r²SCAN", "program": "our DFT code", "energy_above_hull_meV_per_atom": 51, "magnetic_order": "none"}, "run_times": {"this_property": ["Our DFT code, r²SCAN single point with Bader charges (16 atoms, 192 k-points): 19 s on 16 vCPUs (AMD EPYC)."]}}